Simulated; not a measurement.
{"series": "Ions by the loss of OAc from esters, in the gas", "what_changes": "the molecule", "about": "These values are gathered from the members' own records, and the series may have further members that aren't given here. A pair of members is compared in the methods that have both. The methods disagree on it if two put it in opposite orders, each by more than any stated margin, and it's otherwise too close to tell if one is within that margin. Signs are counted likewise. A percentage is null where the mean size is within the margin. Agreement between methods doesn't show that they're right.", "quantities": [{"quantity": "the threshold at 0 K of dissociative attachment, with the electron on what is lost, in eV", "methods_and_checks": ["A threshold is the least energy that an electron has to bring for the parts at rest, with no barrier or resonance calculated, and a negative one means that the step gives out energy. Single points in PySCF, in a triple-zeta basis with diffuse functions (quadruple zeta for CCSD(T)), on ωB97X-D3(BJ) structures, with a shared spin–orbit shift and, unless the value is vertical, zero-point energy. A member may never have been made. Each ion has the lowest form that any start reached. Other isomers weren't searched for, and may lie lower. Thresholds of attachment aren't checked against measurements."], "members": [{"member": "e⁻ + AcOnBu → nBu + OAc⁻", "ωB97M-V": 0.63, "PBE0-D3(BJ)": 0.56, "r²SCAN-D4": 0.4, "B2GP-PLYP-D3(BJ)": 0.54, "CCSD(T)": 0.6}, {"member": "e⁻ + AcOtBu → tBu + OAc⁻", "ωB97M-V": 0.57, "PBE0-D3(BJ)": 0.42, "r²SCAN-D4": 0.3, "B2GP-PLYP-D3(BJ)": 0.48, "CCSD(T)": 0.59}, {"member": "e⁻ + PGMEA → CH3OCH2CHCH3 + OAc⁻", "ωB97M-V": 0.65, "PBE0-D3(BJ)": 0.55, "r²SCAN-D4": 0.41, "B2GP-PLYP-D3(BJ)": 0.57, "CCSD(T)": 0.65}], "agreement": {"margin": 0.05, "all methods": {"on_each_member's_sign": {"agree": 3, "disagree": 0}, "on_each_pair's_order": {"agree": 1, "disagree": 0, "too_close_to_tell": 2}}, "PBE0-D3(BJ) against ωB97M-V": {"on_each_member's_sign": {"agree": 3, "disagree": 0}, "on_each_pair's_order": {"agree": 2, "disagree": 0, "too_close_to_tell": 1}, "mean_difference": -0.107, "mean_absolute_difference_as_percent_of_the_mean_size": 17.3, "mean_absolute_difference_in_changes_between_members_as_percent_of_their_mean_size": 100.0}, "r²SCAN-D4 against ωB97M-V": {"on_each_member's_sign": {"agree": 3, "disagree": 0}, "on_each_pair's_order": {"agree": 2, "disagree": 0, "too_close_to_tell": 1}, "mean_difference": -0.247, "mean_absolute_difference_as_percent_of_the_mean_size": 40.0, "mean_absolute_difference_in_changes_between_members_as_percent_of_their_mean_size": 50.0}, "B2GP-PLYP-D3(BJ) against ωB97M-V": {"on_each_member's_sign": {"agree": 3, "disagree": 0}, "on_each_pair's_order": {"agree": 2, "disagree": 0, "too_close_to_tell": 1}, "mean_difference": -0.0867, "mean_absolute_difference_as_percent_of_the_mean_size": 14.1, "mean_absolute_difference_in_changes_between_members_as_percent_of_their_mean_size": 12.5}, "CCSD(T) against ωB97M-V": {"on_each_member's_sign": {"agree": 3, "disagree": 0}, "on_each_pair's_order": {"agree": 1, "disagree": 0, "too_close_to_tell": 2}, "mean_difference": -0.00333, "mean_absolute_difference_as_percent_of_the_mean_size": 2.7, "mean_absolute_difference_in_changes_between_members_as_percent_of_their_mean_size": 62.5}}}, {"quantity": "the threshold at 0 K of dissociative ionisation, in eV", "methods_and_checks": ["A threshold is the least energy that an electron has to bring for the parts at rest, with no barrier or resonance calculated, and a negative one means that the step gives out energy. Single points in PySCF, in a triple-zeta basis with diffuse functions (quadruple zeta for CCSD(T)), on ωB97X-D3(BJ) structures, with a shared spin–orbit shift and, unless the value is vertical, zero-point energy. A member may never have been made. Each ion has the lowest form that any start reached. Other isomers weren't searched for, and may lie lower. The check that follows covers only the members that are marked as within it. On 16 measured thresholds of dissociative ionisation (of halomethanes, three hydrides and three carbonyls), ωB97M-V is off by a mean of 0.25 eV (2.1%), which passes the limit of 3% that was set beforehand, as do its trends."], "members": [{"member": "e⁻ + AcOnBu → nBu⁺ (rearranged) + OAc + 2 e⁻", "note": "nBu⁺ has 1 stretched or broken C–H bond (2.02 Å) and 1 new C–H contact at a bonding distance (1.11 Å). So this value isn't comparable with an intact ion's.", "ωB97M-V": 10.8, "PBE0-D3(BJ)": 10.62, "r²SCAN-D4": 10.37, "B2GP-PLYP-D3(BJ)": 10.75, "CCSD(T)": 10.98}, {"member": "e⁻ + AcOtBu → tBu⁺ + OAc + 2 e⁻", "note": "It's within the check.", "ωB97M-V": 10.41, "PBE0-D3(BJ)": 10.18, "r²SCAN-D4": 9.95, "B2GP-PLYP-D3(BJ)": 10.36, "CCSD(T)": 10.64}, {"member": "e⁻ + PGMEA → CH3OCH2CHCH3⁺ (rearranged) + OAc + 2 e⁻", "note": "CH3OCH2CHCH3⁺ has 1 stretched or broken C–H bond (2.05 Å) and 1 new C–H contact at a bonding distance (1.11 Å). So this value isn't comparable with an intact ion's.", "ωB97M-V": 9.77, "PBE0-D3(BJ)": 9.58, "r²SCAN-D4": 9.35, "B2GP-PLYP-D3(BJ)": 9.66, "CCSD(T)": 9.87}], "agreement": {"margin": 0.05, "all methods": {"on_each_member's_sign": {"agree": 3, "disagree": 0}, "on_each_pair's_order": {"agree": 3, "disagree": 0}}, "PBE0-D3(BJ) against ωB97M-V": {"on_each_member's_sign": {"agree": 3, "disagree": 0}, "on_each_pair's_order": {"agree": 3, "disagree": 0}, "mean_difference": -0.2, "mean_absolute_difference_as_percent_of_the_mean_size": 1.9, "mean_absolute_difference_in_changes_between_members_as_percent_of_their_mean_size": 4.9}, "r²SCAN-D4 against ωB97M-V": {"on_each_member's_sign": {"agree": 3, "disagree": 0}, "on_each_pair's_order": {"agree": 3, "disagree": 0}, "mean_difference": -0.437, "mean_absolute_difference_as_percent_of_the_mean_size": 4.2, "mean_absolute_difference_in_changes_between_members_as_percent_of_their_mean_size": 3.9}, "B2GP-PLYP-D3(BJ) against ωB97M-V": {"on_each_member's_sign": {"agree": 3, "disagree": 0}, "on_each_pair's_order": {"agree": 3, "disagree": 0}, "mean_difference": -0.07, "mean_absolute_difference_as_percent_of_the_mean_size": 0.7, "mean_absolute_difference_in_changes_between_members_as_percent_of_their_mean_size": 5.8}, "CCSD(T) against ωB97M-V": {"on_each_member's_sign": {"agree": 3, "disagree": 0}, "on_each_pair's_order": {"agree": 3, "disagree": 0}, "mean_difference": 0.17, "mean_absolute_difference_as_percent_of_the_mean_size": 1.6, "mean_absolute_difference_in_changes_between_members_as_percent_of_their_mean_size": 12.6}}}, {"quantity": "the threshold at 0 K of dissociative attachment, with the electron on what remains, in eV", "methods_and_checks": ["A threshold is the least energy that an electron has to bring for the parts at rest, with no barrier or resonance calculated, and a negative one means that the step gives out energy. Single points in PySCF, in a triple-zeta basis with diffuse functions (quadruple zeta for CCSD(T)), on ωB97X-D3(BJ) structures, with a shared spin–orbit shift and, unless the value is vertical, zero-point energy. A member may never have been made. Each ion has the lowest form that any start reached. Other isomers weren't searched for, and may lie lower. Thresholds of attachment aren't checked against measurements."], "members": [{"member": "e⁻ + AcOnBu → nBu⁻ + OAc", "ωB97M-V": 3.89, "PBE0-D3(BJ)": 3.75, "r²SCAN-D4": 3.46, "B2GP-PLYP-D3(BJ)": 3.82, "CCSD(T)": 3.84}, {"member": "e⁻ + AcOtBu → tBu⁻ + OAc", "ωB97M-V": 3.93, "PBE0-D3(BJ)": 3.68, "r²SCAN-D4": 3.4, "B2GP-PLYP-D3(BJ)": 3.79, "CCSD(T)": 3.85}, {"member": "e⁻ + PGMEA → CH3OCH2CHCH3⁻ (as loosely held pieces) + OAc", "note": "CH3OCH2CHCH3⁻ has 1 stretched or broken C–O bond (3.08 Å). Without the long bond, its pieces are C3H6 (Hirshfeld charge -0.21) and CH3O (Hirshfeld charge -0.79). So this value isn't comparable with an intact ion's.", "ωB97M-V": 2.76, "PBE0-D3(BJ)": 2.63, "r²SCAN-D4": 2.31, "B2GP-PLYP-D3(BJ)": 2.61, "CCSD(T)": 2.7}], "agreement": {"margin": 0.05, "all methods": {"on_each_member's_sign": {"agree": 3, "disagree": 0}, "on_each_pair's_order": {"agree": 2, "disagree": 0, "too_close_to_tell": 1}}, "PBE0-D3(BJ) against ωB97M-V": {"on_each_member's_sign": {"agree": 3, "disagree": 0}, "on_each_pair's_order": {"agree": 2, "disagree": 0, "too_close_to_tell": 1}, "mean_difference": -0.173, "mean_absolute_difference_as_percent_of_the_mean_size": 4.9, "mean_absolute_difference_in_changes_between_members_as_percent_of_their_mean_size": 10.3}, "r²SCAN-D4 against ωB97M-V": {"on_each_member's_sign": {"agree": 3, "disagree": 0}, "on_each_pair's_order": {"agree": 2, "disagree": 0, "too_close_to_tell": 1}, "mean_difference": -0.47, "mean_absolute_difference_as_percent_of_the_mean_size": 13.3, "mean_absolute_difference_in_changes_between_members_as_percent_of_their_mean_size": 8.5}, "B2GP-PLYP-D3(BJ) against ωB97M-V": {"on_each_member's_sign": {"agree": 3, "disagree": 0}, "on_each_pair's_order": {"agree": 2, "disagree": 0, "too_close_to_tell": 1}, "mean_difference": -0.12, "mean_absolute_difference_as_percent_of_the_mean_size": 3.4, "mean_absolute_difference_in_changes_between_members_as_percent_of_their_mean_size": 6.8}, "CCSD(T) against ωB97M-V": {"on_each_member's_sign": {"agree": 3, "disagree": 0}, "on_each_pair's_order": {"agree": 2, "disagree": 0, "too_close_to_tell": 1}, "mean_difference": -0.0633, "mean_absolute_difference_as_percent_of_the_mean_size": 1.8, "mean_absolute_difference_in_changes_between_members_as_percent_of_their_mean_size": 2.6}}}]}